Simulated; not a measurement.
{"formula": "Rb3NaIr2O8", "space_group": "C2/m", "property": "relaxed structure and formation energy", "method": {"name": "r²SCAN", "program": "our DFT code", "known_error": "On oxides and halides in our tests, it missed measured formation enthalpies by 0.07 eV per atom and volumes by 1% on average. Its competing phases and elements may have used any of our builds. Put on one zero, their energies agreed within 0.13 meV per atom in nine of ten, but about one magnetic run in fifty ended in another state."}, "notes": ["A learned potential took the relaxation's first steps, and DFT finished it. No distortion of lower symmetry was looked for, except any that an order of spins or orbitals brings, so the crystal may be unstable against one.", "The values with spin–orbit coupling rest on a further run, with no atom moved and the spins started along c. All the others leave it out. In our tests on six compounds, our DFT code and VASP differed by 0.01 eV per atom on average in the coupling's effect on the formation energy.", "The hull is built from a list of measured and predicted phases of these elements, in the same method. Most of those were relaxed by a learned potential and then loosely by DFT, which in a few left the potential's cell as it was.", "In our tests the cohesive energies of 22 transition metals missed by 0.4 eV per atom on average, and a compound carries its elements' errors in proportion.", "A label such as Rb1 counts that element's sites, in the structure's order.", "The formation energy is relative to bcc Rb, bcc Na, fcc Ir and O₂ molecules.", "Our list of phases has no other structure of this formula, so none was compared.", "The magnetic orders were compared without spin–orbit coupling, which is strong on Ir, and can change which is lowest.", "r²SCAN can choose the wrong magnetic order, or give one to a crystal that really has none."], "caution": "Some of these results are doubtful; see the notes after them.", "structure": {"cell": {"a": 10.408, "b": 6.114, "c": 8.018, "beta": 93.62}, "sites": [["Rb", "2a", 0, 0, 0], ["Rb", "4i", 0.3395, 0, 0.6554], ["Na", "2c", 0, 0, 0.5], ["Ir", "4i", 0.3328, 0, 0.2164], ["O", "4i", 0.187, 0, 0.333], ["O", "4i", 0.3506, 0, 0.9995], ["O", "8j", 0.1057, 0.2417, 0.7025]], "relaxed_in": "r²SCAN", "before_relaxation": {"source": "a calculated one, made by putting other elements into a structure from the Materials Project or the Crystallography Open Database and relaxing it with the learned potential PET-OMat", "space_group": "P-3m1", "cell": {"a": 6.172, "c": 8.159}, "sites": [["Rb", "1a", 0, 0, 0], ["Rb", "2d", "1/3", "2/3", 0.3498], ["Na", "1b", 0, 0, 0.5], ["Ir", "2d", "1/3", "2/3", 0.7864], ["O", "2d", "1/3", "2/3", 0.0058], ["O", "6i", 0.1779, 0.8221, 0.6871]]}}, "values": {"formation_energy_eV_per_atom": -1.16, "energy_above_hull_meV_per_atom": 115, "cohesive_energy_eV_per_atom": 4.04, "band_gap_eV": 0.72, "gap_is_direct": false, "least_direct_gap_eV": 0.74, "density_g_per_cm3": 5.16, "volume_Å3_per_atom": 18.19, "magnetic_order": "antiferromagnetic", "kind_of_order_is_decided_in_this_method": true, "net_moment_μB_per_formula_unit": 0.0, "formation_energy_with_spin_orbit_eV_per_atom": -1.176, "band_gap_with_spin_orbit_eV": 0.67, "dimensions_of_bonding": 3, "is_polar": false, "nearest_neighbours_Å": {"Ir–O": 1.76, "Na–O": 2.41, "Rb–O": 2.75}, "neighbours": {"Rb1": "12 O at 3.07 to 3.65 Å", "Rb2": "10 O at 2.75 to 3.36 Å", "Na": "6 O (4 at 2.41 and 2 at 2.43 Å) [NaO₆ octahedron, angles 76 to 104°]", "Ir": "4 O (1 at 1.76, 2 at 1.81 and 1 at 1.83 Å) [IrO₄, with angles of 96, 107, 122 and 130°]", "O1 and O3": "1 Ir at 1.81 to 1.83 Å, 1 Na at 2.41 to 2.43 Å and 4 Rb at 2.89 to 3.36 Å", "O2": "1 Ir at 1.76 Å and 4 Rb (1 at 2.75, 2 at 3.43 and 1 at 3.65 Å)"}, "shortest_distances_of_other_pairs_Å": {"Rb–Ir": 3.5, "Rb–Na": 3.67}, "lowest_mixture_of_other_formulas": [{"formula": "RbNaIrO4", "space_group": "P-1", "share_of_atoms": 0.5, "formation_energy_eV_per_atom": -1.293, "structure_is_from": "our own calculations"}, {"formula": "Rb3IrO5", "space_group": "P3_121", "share_of_atoms": 0.257, "formation_energy_eV_per_atom": -1.299, "structure_is_by_analogy": true}, {"formula": "Rb4Ir3O10", "space_group": "Cmce", "share_of_atoms": 0.243, "formation_energy_eV_per_atom": -1.211, "structure_is_by_analogy": true}], "energy_above_that_mixture_meV_per_atom": 115}, "notes_on_the_results": {"notes": ["The crystal's relaxation began in space group P-3m1 with 14 atoms in the primitive cell, and didn't keep that symmetry.", "Through its 6 O, Na shares corners with 6 Ir. Through its 4 O, Ir shares corners with 3 Na. That count leaves out Rb.", "The band gap is indirect, from a point near k = (0, 0.56, 0) to a point near k = (0.01, 0.44, −0.5). The least direct gap lies at a point near k = (0, 0.49, 0). Here k is in the reciprocal axes of the conventional cell.", "Without a U, the gap in r²SCAN of a compound with moments on an open d shell can be several times too narrow."]}, "run_times": {"relaxation_and_ground_state": ["The learned potential PET-MAD, first guess at the structure, which DFT may not use (14 atoms): 9 s on 4 vCPUs (AMD EPYC).", "Our DFT code, r²SCAN single point, 5 runs (14 atoms): from 15 s (36 k-points, spin-polarised) to 54 s (144 k-points, spin-polarised, light settings) on 4 vCPUs (Intel Xeon), summing to 2.2 min.", "Our DFT code, r²SCAN single point, 17 runs (spin-polarised): from 11 s (14 atoms, 100 k-points, light settings) to 48 s (28 atoms, 72 k-points, light settings) on 16 vCPUs, summing to 7.6 min.", "Our DFT code, r²SCAN relaxation, 5 runs (spin-polarised): from 22 s (14 atoms, 240 k-points, 6 steps) to 83 s (28 atoms, 72 k-points, 9 steps) on 16 vCPUs, summing to 5.0 min.", "Our DFT code, r²SCAN single point with band energies, 2 runs (14 atoms, 144 k-points, spin-polarised): 31 s (bands at 39 k-points) and 78 s (bands at 156 k-points) on 16 vCPUs (Intel Xeon).", "Our DFT code, r²SCAN single point with band energies (14 atoms, 48 k-points, bands at 12 k-points, spin-polarised): 42 s on 4 vCPUs (Intel Xeon).", "Our DFT code, r²SCAN+SOC single point with band energies (14 atoms, 48 k-points, bands at 12 k-points): 41 s on 16 vCPUs (Intel Xeon).", "Together these used 4.2 vCPU-hours."]}}